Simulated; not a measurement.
{"formula": "W2Mo8Cr", "space_group": "C2/m", "property": "relaxed structure and formation energy", "method": {"name": "r²SCAN", "program": "dft", "known_error": "On magnetic metals in our tests, it missed measured formation enthalpies by 0.08 eV per atom and volumes by 2% on average. Its competing phases and elements may have used any of our builds. Put on one zero, their energies agreed within 0.13 meV per atom in nine of ten, but about one magnetic run in fifty ended in another state."}, "notes": ["A learned potential took the relaxation's first steps, and DFT finished it. No distortion of lower symmetry was looked for, except any that an order of spins or orbitals brings, so the crystal may be unstable against one.", "The values with spin–orbit coupling rest on a further run, with no atom moved and the spins started along c. All the others leave it out.", "The hull is built from a list of measured and predicted phases of these elements, in the same method. Most of those were relaxed by a learned potential and then loosely by DFT, which in a few left the potential's cell as it was.", "In our tests the cohesive energies of 22 transition metals missed by 0.4 eV per atom on average, and a compound carries its elements' errors in proportion.", "The states at the Fermi level are averaged over about 0.1 eV.", "A label such as Mo1 counts that element's sites, in the structure's order.", "The formation energy is relative to bcc W, bcc Mo and antiferromagnetic bcc Cr.", "Our list of phases has no other structure of this formula, so none was compared.", "r²SCAN puts the magnetic metals Cr, Fe and Co too low in energy beside many of their compounds, so one that has been made can seem unstable, most of all where that element is among its competing phases. In our tests, the formation energies of CoSb, Co₂P, Zr₂Co, HfCo₂, FeGe, FeSi and Cr₃Si lay about 0.1 to 0.2 eV per atom above measured ones, but those of Pt's alloys with Cr or Fe (CrPt₃, FePt, FePt₃ and Fe₃Pt) lay about as far below.", "r²SCAN can give a metal moments that are too large, or that the real one lacks, and can choose the wrong order."], "structure": {"cell": {"a": 15.962, "b": 3.136, "c": 7.011, "beta": 105.33}, "sites": [["W", "4i", 0.2727, 0, 0.3629], ["Mo", "4i", 0.0899, 0, 0.4515], ["Mo", "4i", 0.1804, 0, 0.9097], ["Mo", "4i", 0.3656, 0, 0.8204], ["Mo", "4i", 0.4551, 0, 0.2693], ["Cr", "2a", 0, 0, 0]], "relaxed_in": "r²SCAN", "before_relaxation": {"source": "a calculated one from the Alexandria database", "space_group": "C2/m", "cell": {"a": 16.012, "b": 3.153, "c": 7.048, "beta": 105.48}, "sites": [["W", "4i", 0.2727, 0, 0.3627], ["Mo", "4i", 0.0898, 0, 0.452], ["Mo", "4i", 0.1807, 0, 0.9095], ["Mo", "4i", 0.3668, 0, 0.8216], ["Mo", "4i", 0.4554, 0, 0.2675], ["Cr", "2a", 0, 0, 0]]}}, "values": {"formation_energy_eV_per_atom": 0.053, "energy_above_hull_meV_per_atom": 56, "cohesive_energy_eV_per_atom": 5.81, "band_gap_eV": 0.0, "states_at_fermi_level_per_eV_per_atom": 0.52, "unenhanced_sommerfeld_coefficient_mJ_per_K2_per_mol_of_atoms": 1.22, "density_g_per_cm3": 11.65, "volume_Å3_per_atom": 15.38, "magnetic_order": "antiferromagnetic", "kind_of_order_is_decided_in_this_method": true, "net_moment_μB_per_formula_unit": 0.0, "formation_energy_with_spin_orbit_eV_per_atom": 0.057, "band_gap_with_spin_orbit_eV": 0.0, "states_at_fermi_level_with_spin_orbit_per_eV_per_atom": 0.51, "dimensions_of_bonding": 3, "is_polar": false, "nearest_neighbours_Å": {"Mo–Cr": 2.69, "Mo–Mo": 2.7, "W–W": 2.72}, "neighbours": {"W": "4 W (2 at 2.72 and 2 at 3.14 Å) and 10 Mo (6 at 2.73 to 2.74 and 4 at 3.13 to 3.16 Å)", "Mo1": "10 Mo (6 at 2.70 to 2.75 and 4 at 3.12 to 3.15 Å), 3 W (2 at 2.73 and 1 at 3.14 Å) and 1 Cr at 3.11 Å", "Mo2": "10 Mo (6 at 2.70 to 2.74 and 4 at 3.14 to 3.18 Å), 3 W (2 at 2.73 and 1 at 3.13 Å) and 1 Cr at 3.11 Å", "Mo3": "2 Cr at 2.69 Å, 9 Mo (4 at 2.70 and 5 at 3.09 to 3.18 Å) and 3 W (2 at 2.74 and 1 at 3.16 Å)", "Mo4": "2 Cr at 2.69 Å, 11 Mo (6 at 2.70 to 2.75 and 5 at 3.09 to 3.17 Å) and 1 W at 3.15 Å", "Cr": "12 Mo (8 at 2.69 and 4 at 3.11 Å) and 2 Cr at 3.14 Å"}, "lowest_mixture_of_other_formulas": [{"formula": "Mo", "share_of_atoms": 0.545}, {"formula": "WMo", "space_group": "Pm-3m", "share_of_atoms": 0.364, "formation_energy_eV_per_atom": -0.008, "structure_is_from": "OQMD"}, {"formula": "Cr", "share_of_atoms": 0.091}], "energy_above_that_mixture_meV_per_atom": 56}, "run_times": {"relaxation_and_ground_state": ["The learned potential PET-OMat, first guess at the structure, which DFT may not use (11 atoms): 6 s on 4 vCPUs (AMD EPYC).", "r²SCAN single point, 7 runs (11 atoms): from 18 s (270 k-points, light settings) to 37 s (60 k-points, spin-polarised) on 4 vCPUs (Intel Xeon), summing to 3.0 min.", "r²SCAN single point, 12 runs: from 18 s (22 atoms, 120 k-points, spin-polarised, light settings) to 97 s (22 atoms, 96 k-points, spin-polarised, light settings) on 16 vCPUs, summing to 8.4 min.", "r²SCAN relaxation, 13 runs: from 15 s (11 atoms, 240 k-points, spin-polarised, 5 steps) to 2.6 min (22 atoms, 280 k-points, spin-polarised, 5 steps) on 16 vCPUs, summing to 15 min.", "r²SCAN single point (11 atoms, 192 k-points, spin-polarised, light settings): 36 s on 16 vCPUs (Intel Xeon).", "r²SCAN single point with band energies (22 atoms, 280 k-points, bands at 212 k-points, spin-polarised): 2.3 min on 16 vCPUs (Intel Xeon).", "r²SCAN single point with density of states (22 atoms, 56 k-points, 448-point k-mesh for the density of states, spin-polarised): 1.9 min on 16 vCPUs (Intel Xeon).", "r²SCAN+SOC single point with density of states (22 atoms, 56 k-points, 448-point k-mesh for the density of states): 5.8 min on 16 vCPUs (Intel Xeon).", "Together these used 9.4 vCPU-hours."]}}